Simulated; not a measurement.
{"formula": "NaPdBr5", "space_group": "C2/c", "property": "effective masses", "method": {"name": "r²SCAN+rVV10 without spin–orbit coupling or phonons, as the bare bands' conductivity masses, averaged over each edge's carriers at 300 K", "program": "The DFT code and BoltzTraP2 26.3.1", "known_error": "Our tests don't cover masses that fail their checks, or that are from a gap under 0.1 eV."}, "caution": "Some of these results are doubtful; see the notes after them.", "values": {"electron_mass_mₑ": null, "hole_mass_mₑ": null}, "structure": {"cell": {"a": 8.222, "b": 11.351, "c": 8.904, "beta": 112.56}, "sites": [["Na", "4e", 0, 0.3758, 0.25], ["Pd", "4a", 0, 0, 0], ["Br", "4e", 0, 0.099, 0.25], ["Br", "8f", 0.121, 0.1934, 0.6211], ["Br", "8f", 0.1966, 0.4249, 0.9393]], "relaxed_in": "r²SCAN+rVV10", "starting_structure": "a calculated one from the Alexandria database"}, "ground_state": {"method": "r²SCAN+rVV10", "program": "dft", "energy_above_hull_meV_per_atom": 62, "magnetic_order": "none"}, "notes_on_the_results": {"notes": ["Carrier masses, by BoltzTraP2 on the DFT code's bands in r²SCAN+rVV10 without spin–orbit coupling, whose gap is 0.06 eV. They are averaged over the carriers in all of a band edge's valleys at 300 K, with one relaxation time. Below, k is in the reciprocal axes of the conventional cell. The figures in these notes are only a guide, and aren't given as values.", "Electrons, whose edge lies at the zone-boundary point k = (0, 1, 0): 0.23 mₑ at 2° from c, 4.16 along b and 8.04 at 2° from the normal to the bc plane, with a harmonic mean of 0.65. Their density-of-states mass, with all bands and valleys, is 1.48 mₑ. At the edge's own wavevector, the next band lies 0.89 eV higher. Among the states within 0.1 eV of the edge, that vertical distance falls to about 0.80 eV.", "Holes, whose edge lies at Γ: 0.31 mₑ at 9° from c, 4.08 at 9° from the normal to the bc plane and 14.7 along b, with a harmonic mean of 0.84. Their density-of-states mass, with all bands and valleys, is 3.06 mₑ. At the edge's own wavevector, the next band lies 0.14 eV lower. Among the states within 0.1 eV of the edge, that vertical distance falls to about 0.07 eV.", "With a gap under 0.1 eV the masses are unsure, since a slight error in the levels could close it, or change a light mass greatly.", "The remaining notes are on the crystal's structure and ground state.", "In r²SCAN+rVV10, a gap as narrow as this crystal's is often half the real one, or less."]}, "run_times": {"this_property": ["r²SCAN+rVV10 single point with band energies, 6 runs (14 atoms, 120 k-points): from 11 s (bands at 48 k-points) to 50 s (bands at 320 k-points) on 16 vCPUs (Intel Xeon), summing to 3.1 min.", "BoltzTraP2, band interpolation and Boltzmann transport (14 atoms, 6 bands, 822 irreducible k-points): 29 s on 4 vCPUs (AMD EPYC).", "Together these used 52 vCPU-minutes."]}}